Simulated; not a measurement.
{"formula": "Y3Pd", "space_group": "Pnma", "property": "magnetic ground state among collinear orders", "method": {"name": "r²SCAN", "program": "dft", "known_error": "On metals with no moment on V to Ni or in an f shell in our tests, it told rightly whether a magnet has a net moment or is an antiferromagnet in 4 of 7, gave moments to 7 of 18 that have no magnetic order, and made weak magnets' moments several times too large. Its competing phases and elements may have used one too. Put on one zero, their energies agreed within 0.13 meV per atom in nine of ten, but about one magnetic run in fifty ended in another state."}, "notes": ["The moments are spins alone, and a site's is that within a sphere whose radius is about 0.4 of its atom's shortest bond.", "A label such as Y1 counts that element's sites, in the structure's order.", "The polarisation is averaged over about 0.1 eV."], "caution": "Some of these results are doubtful; see the notes after them.", "values": {"magnetic_order": "ferromagnetic", "kind_of_order_is_decided_in_this_method": true, "net_moment_μB_per_formula_unit": 0.72, "magnetisation_T": 0.075, "site_moments_μB": {"Y1": 0.07, "Y2": 0.07, "Pd": 0.03}, "spin_polarisation_at_fermi_level_percent": 7, "list_of_orders": [{"order": "parallel spins", "energy_meV_per_magnetic_atom": 0}, {"order": "no moments", "energy_meV_per_magnetic_atom": 18.8}]}, "structure": {"cell": {"a": 7.077, "b": 9.902, "c": 6.452}, "sites": [["Y", "4c", 0.0308, 0.25, 0.1393], ["Y", "8d", 0.1752, 0.0633, 0.6766], ["Pd", "4c", 0.3849, 0.25, 0.941]], "relaxed_in": "r²SCAN", "starting_structure": "a calculated one from the Materials Project"}, "ground_state": {"method": "r²SCAN", "program": "dft", "energy_above_hull_meV_per_atom": 0}, "notes_on_the_results": {"notes": ["By their coarse meshes of k-points, the list's energies can be several meV off.", "DFT often gives a metal weak moments that the real one lacks, so this one's may not be real.", "This is the lowest state found from nine collinear starts. The list's distances and energies, per Y, are from rougher runs with fewer k-points, on the structure relaxed from parallel spins. With the two compared states relaxed and with the full k-points, the best other state lies 16.4 meV per Y higher. Most of the moment lies outside the spheres of the atoms that count as magnetic, so these energies aren't couplings between those atoms' spins."]}}